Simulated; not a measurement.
{"formula": "Ti2WRh9", "space_group": "R3m", "property": "relaxed structure and formation energy", "method": {"name": "r²SCAN", "program": "dft", "known_error": "On alloys and other crystals with few anions or none in our tests, it missed measured formation enthalpies by 0.05 eV per atom and volumes by 1.5% on average. Its competing phases and elements may have used any of our builds. Put on one zero, their energies agreed within 0.13 meV per atom in nine of ten, but about one magnetic run in fifty ended in another state."}, "notes": ["A learned potential took the relaxation's first steps, and DFT finished it. No distortion of lower symmetry was looked for, except any that an order of spins or orbitals brings, so the crystal may be unstable against one.", "The values with spin–orbit coupling rest on a further run, with no atom moved. All the others leave it out.", "The hull is built from a list of measured and predicted phases of these elements, in the same method. Most of those were relaxed by a learned potential and then loosely by DFT, which in a few left the potential's cell as it was.", "In our tests the cohesive energies of 22 transition metals missed by 0.4 eV per atom on average, and a compound carries its elements' errors in proportion.", "The states at the Fermi level are averaged over about 0.1 eV.", "A label such as Ti1 counts that element's sites, in the structure's order.", "The formation energy is relative to ω-Ti (lower in r²SCAN than its usual form), bcc W and fcc Rh."], "values": {"formation_energy_eV_per_atom": -0.548, "energy_above_hull_meV_per_atom": 7, "cohesive_energy_eV_per_atom": 6.07, "band_gap_eV": 0.0, "states_at_fermi_level_per_eV_per_atom": 0.63, "unenhanced_sommerfeld_coefficient_mJ_per_K2_per_mol_of_atoms": 1.49, "density_g_per_cm3": 11.93, "volume_Å3_per_atom": 13.98, "magnetic_order": "none", "formation_energy_with_spin_orbit_eV_per_atom": -0.543, "band_gap_with_spin_orbit_eV": 0.0, "states_at_fermi_level_with_spin_orbit_per_eV_per_atom": 0.64, "dimensions_of_bonding": 3, "is_polar": true, "nearest_neighbours_Å": {"Ti–Rh": 2.66, "W–Rh": 2.66, "Rh–Rh": 2.68}, "neighbours": {"Ti1": "12 Rh (3 at 2.66, 6 at 2.71 and 3 at 2.75 Å) [anticuboctahedron]", "Ti2": "12 Rh (3 at 2.70 and 9 at 2.71 Å) [cuboctahedron]", "W": "12 Rh (3 at 2.66, 6 at 2.71 and 3 at 2.73 Å) [anticuboctahedron]", "Rh1": "2 Ti at 2.66 and 2.71 Å, 8 Rh (2 at 2.68, 4 at 2.69 and 2 at 2.74 Å) and 2 W at 2.71 Å [anticuboctahedron]", "Rh2": "8 Rh (2 at 2.68, 4 at 2.70 and 2 at 2.73 Å), 3 Ti (2 at 2.71 and 1 at 2.75 Å) and 1 W at 2.73 Å [cuboctahedron]", "Rh3": "1 W at 2.66 Å, 8 Rh (4 at 2.69, 2 at 2.70 and 2 at 2.74 Å) and 3 Ti (1 at 2.70 and 2 at 2.71 Å) [anticuboctahedron]"}, "shortest_distances_of_other_pairs_Å": {"Ti–W": 3.76, "Ti–Ti": 3.85}, "lowest_mixture_of_other_formulas": [{"formula": "TiWRh6", "space_group": "P-6m2", "share_of_atoms": 0.667, "formation_energy_eV_per_atom": -0.485, "structure_is_from": "OQMD"}, {"formula": "TiRh3", "space_group": "Pm-3m", "share_of_atoms": 0.333, "formation_energy_eV_per_atom": -0.671, "structure_is_from": "the Materials Project"}], "energy_above_that_mixture_meV_per_atom": 0}, "structure": {"cell": {"a": 5.428, "c": 19.728}, "sites": [["Ti", "3a", 0, 0, 0], ["Ti", "3a", 0, 0, 0.2199], ["W", "3a", 0, 0, 0.4388], ["Rh", "9b", 0.1652, 0.8348, 0.7752], ["Rh", "9b", 0.1659, 0.8341, 0.5521], ["Rh", "9b", 0.1682, 0.8318, 0.3306]], "relaxed_in": "r²SCAN", "before_relaxation": {"source": "a calculated one, made by putting other elements into a structure from the Materials Project or the Crystallography Open Database and relaxing it with the learned potential PET-OMat", "space_group": "R3m", "cell": {"a": 5.473, "c": 19.853}, "sites": [["Ti", "3a", 0, 0, 0], ["Ti", "3a", 0, 0, 0.22], ["W", "3a", 0, 0, 0.4399], ["Rh", "9b", 0.1654, 0.8346, 0.7754], ["Rh", "9b", 0.1659, 0.8341, 0.5526], ["Rh", "9b", 0.1677, 0.8323, 0.3314]]}}, "notes_on_the_results": {"notes": ["The crystal lies 7 meV per atom above another structure of this formula, one from Alexandria in space group P4/mmm. That structure has a formation energy of −0.555 eV per atom and 14.0 Å³ per atom, and is listed with 12 atoms in its primitive cell. On its own mesh of k-points, that structure's gap is zero in r²SCAN.", "No lower state came from starting with parallel spins."]}, "run_times": {"relaxation_and_ground_state": ["The learned potential PET-MAD, first guess at the structure, which DFT may not use (12 atoms): 10 s on 4 vCPUs (AMD EPYC).", "r²SCAN single point, 5 runs (12 atoms): from 13 s (196 k-points, light settings) to 38 s (675 k-points) on 4 vCPUs (AMD EPYC), summing to 2.0 min.", "r²SCAN relaxation (12 atoms, 245 k-points, 4 steps): 7 s on 16 vCPUs (AMD EPYC).", "r²SCAN single point with band energies (12 atoms, 320 k-points, bands at 165 k-points): 18 s on 16 vCPUs (AMD EPYC).", "r²SCAN single point with density of states (12 atoms, 128 k-points, 1,024-point k-mesh for the density of states): 12 s on 16 vCPUs (AMD EPYC).", "r²SCAN+SOC single point with density of states (12 atoms, 128 k-points, 1,024-point k-mesh for the density of states): 38 s on 16 vCPUs (AMD EPYC).", "Together these used 29 vCPU-minutes."]}}